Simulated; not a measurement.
{"step": "Al(N(CH3)2)F* → AlF* + N(CH3)2*", "face": "Al₃Ti(110)", "about": "Part of a network of reactions for the thermal atomic layer deposition of Al3Ti on itself. The slab was cut from the crystal at rev-vdW-DF2's lattice (a = 3.833, c = 8.610 Å), and is 8.1 Å thick, with its lowest 57% of atoms held and Al outermost. In rev-vdW-DF2 it had the lowest surface energy of 23 endings of 9 low-index faces that aren't polar, each in its smallest cell, at chemical potentials midway between those of the film's equilibria with its two neighbouring solids. In rev-vdW-DF2's tests of this slab with Cl, CO and an adatom, a finer k-mesh than the energies' moved an energy of adsorption by up to 0.03 eV (1.9%), a wider cell (where the site was the same) by 0.007 eV (0.5%), and more held layers by 0.07 eV (4.5%), where the percentages are of those energies' mean size.", "method": "Plane-wave PAW DFT in our DFT code. rev-vdW-DF2 made the structures and vibrations, from starts that learned potentials proposed, and r²SCAN+rVV10, optB88-vdW and RPBE are single points on those structures. optB88-vdW is close kin to rev-vdW-DF2, so their agreement shows little, and RPBE has no dispersion, so it binds large fragments too weakly. A star marks what is adsorbed. Each fragment is alone in its cell on a clean face, where a film that grows is crowded and rough. Energies are electronic, with no zero-point energy unless they say so. The slab is Al66Ti18, with its lowest 48 atoms held, in a cell of 1.40 nm² by 25 Å, with a dipole correction. Its k-mesh is 2×2 shifted for structures and 3×3 shifted for energies, which are extrapolated from a Gaussian smearing of 0.2 eV. Each energy had a search for lower electronic states. rev-vdW-DF2's also tested for a magnet, and the other methods have spin only where it found one. Wavenumbers are with the slab held still, so by the reduced mass the stretch of a bond to one of its atoms is too low, by up to about half where that atom is much the lighter. Reactants and products are each at their lowest found, and apart, from runs that aren't among those timed here. Atoms count as bonded within 1.22 times the sum of their covalent radii plus 0.1 Å, and hollows of different stacking aren't told apart.", "search": "The learned potential PET-MAD began 18 scans and 40 guesses with the bonds half made, and refined the lowest, which it also tried at 24 other places. Another learned potential climbed from 32 copies of the lowest tops. DFT tried 4 of the lowest paths, and a lower one may exist. Moves between sites and conformers are taken to be faster than the step. One calculator jumped between all these structures, which is the likely cause of any warning on its trajectory's energy.", "known_errors": ["Against 15 barriers of small molecules on Ru, Rh, Ir and NiAl, derived from measurements (three are those of functionals that match molecular beams, one of them RPBE), the mean absolute error was 0.41 eV (46% of the mean size) in rev-vdW-DF2, 0.50 (55%) in r²SCAN+rVV10, 0.35 (39%) in optB88-vdW and 0.16 (18%) in RPBE. On average rev-vdW-DF2 put the 7 from the gas 0.56 eV (77%) too low, the 5 splittings on the surface 0.29 eV (31%) too low and the 3 recombinations 0.28 eV (22%) too high. In rev-vdW-DF2, 29 differences between them of over 0.2 eV (0.87 on average) were 58% off, and 86% had the right sign. So rev-vdW-DF2 missed our pass mark (0.2 eV and 25%, with differences under 50% off and 85% right in sign). RPBE met it. Trends between faces are barely tested. No measured case had a halogen, a precursor or a large ligand, or was on Mo or a silicide.", "In all 26 whole reactions that were checked against tabulated enthalpies (of metal halides, carbonyls and RuO₄), all four methods put the way from the gaseous precursor to the film too far uphill, by a mean 1.6 to 1.9 eV a molecule (47% to 57% of the mean size). Their spread doesn't show this error, and how it's shared among the steps is unknown.", "A random 162 steps were searched again on PET-MAD alone, about three times as hard and from another seed. In rev-vdW-DF2 its top was over 0.1 eV lower (about 14% of a typical barrier) in 24, and that much higher in 11. Only 10 of the lower ones were converged saddles that lead to the products, and those were at most 0.5 eV lower.", "As a test of the program alone, VASP made r²SCAN+rVV10 single points on the same structures for 1099 steps of smaller fragments without spin. Its barriers differed from our DFT code's by a mean 0.004 eV (0.6% of their mean size), and by at most 0.03."], "outcome": "The top is a saddle that was converged on DFT's forces, with a negative curvature along its mode. DFT relaxations from its two sides gave the structures before and after it. Those could stop at 0.05 eV/Å, so either may be a shelf and no true minimum.", "top_above_the_reactants_eV": {"rev-vdW-DF2": 0.94, "r²SCAN+rVV10": 1.02, "optB88-vdW": 0.95, "RPBE": 0.9, "range": "0.12 eV, 13% of their mean size (0.08 eV without RPBE)"}, "reaction_energy_eV": {"rev-vdW-DF2": 0.42, "r²SCAN+rVV10": 0.46, "optB88-vdW": 0.44, "RPBE": 0.4, "range": "0.06 eV, 14% of their mean size (0.04 eV without RPBE)", "signs": "agree"}, "rates": {"about": "By transition-state theory, at kT/h over the highest in free energy of the top and the two sides, with no tunnelling, diffusion or count of equivalent paths. Where two fragments meet, a constant is per site, and is to be multiplied by both coverages. The adsorbate's atoms vibrate harmonically on a rigid slab, with imaginary modes and those under 50 cm⁻¹ raised to that, which understates the entropy of what is loosely bound.", "°C": [200, 300, 400], "forward": {"rev-vdW-DF2_zero_point_change_to_the_top_eV": -0.04, "rev-vdW-DF2_prefactor_over_the_top_at_300_°C_per_s": "1.6e+13", "log10_rate_constant_per_s": {"rev-vdW-DF2": [3.6, 5.3, 6.5], "r²SCAN+rVV10": [2.7, 4.6, 5.9], "optB88-vdW": [3.5, 5.2, 6.4], "RPBE": [4.0, 5.6, 6.8], "range": [1.3, 1.0, 0.9], "range_without_RPBE": [0.9, 0.7, 0.6]}}, "backward": {"rev-vdW-DF2_zero_point_change_to_the_top_eV": -0.03, "rev-vdW-DF2_prefactor_over_the_top_at_300_°C_per_s": "7.2e+12", "log10_rate_constant_per_s": {"rev-vdW-DF2": [7.5, 8.5, 9.2], "r²SCAN+rVV10": [7.2, 8.2, 8.9], "optB88-vdW": [7.7, 8.6, 9.2], "RPBE": [7.8, 8.7, 9.4], "range": [0.6, 0.5, 0.5], "range_without_RPBE": [0.5, 0.4, 0.3]}}}, "in_rev-vdW-DF2": {"apart": {"Al(N(CH3)2)F*": "Al to 4 Al and 1 Ti; N to 1 Al", "AlF*": "Al to 4 Al and 1 Ti", "N(CH3)2*": "N to 2 Al"}, "along_the_path": {"before": {"eV_against_the_top_on_the_structures_mesh": -0.94, "parting_Al1–N6_Å": 1.96, "bonded": "Al to 4 Al and 1 Ti; N to 1 Al"}, "top": {"eV_against_the_top_on_the_structures_mesh": 0.0, "parting_Al1–N6_Å": 2.94, "bonded": "Al to 4 Al and 1 Ti; N to 1 Al"}, "after": {"eV_against_the_top_on_the_structures_mesh": -0.56, "parting_Al1–N6_Å": 3.78, "bonded": "Al to 4 Al and 1 Ti; N to 2 Al"}}, "at_the_top": {"bonds_to_the_slab_Å": {"Al1–Ti(s)": [2.55], "Al1–Al(s)": [2.83, 2.84, 2.91, 3.0], "N6–Al(s)": [1.88]}, "own_bonds_Å": {"C2–N6": 1.46, "N6–C7": 1.46, "Al1–F11": 1.67}, "bader_charge_e": -0.94, "bader_charges_e": {"Al1": 0.71, "C2": 0.32, "N6": -1.39, "C7": 0.31, "F11": -0.88}, "work_function_eV": {"clean": 4.3, "with_it": 4.35}, "d_band_centre_of_the_bonded_atoms_when_clean_eV": 1.23, "largest_move_of_a_slab_atom_Å": 0.15, "wavenumbers_cm-1": "150i 59 71 85 113 141 148 181 205 213 233 263 276 481 785 922 1035 1067 1113 1125 1221 1386 1406 1413 1424 1440 1460 2870 2873 2913 2921 2960 2976", "structure_Å": "Al1 0.00 0.00 1.28; C2 1.94 -3.07 2.81; H3 1.54 -3.93 2.25; H4 1.23 -2.83 3.62; H5 2.90 -3.38 3.27; N6 2.13 -1.92 1.93; C7 2.73 -0.80 2.65; H8 2.89 0.06 1.98; H9 3.72 -1.08 3.06; H10 2.10 -0.48 3.50; F11 -0.29 0.11 2.93; Ti(s) 0.13 0.06 -1.26; Al(s) -1.27 -2.15 -0.04; Al(s) 1.52 2.24 -0.02; Al(s) 1.56 -2.09 0.14; Al(s) -1.27 2.27 -0.04"}}, "run_times": ["a search for a fragment's poses with the learned potential PET-MAD (95 atoms): 728 s on 16 vCPUs (AMD EPYC).", "a search for a step's saddles with the learned potential PET-MAD (95 atoms): 1,034 s on 16 vCPUs (AMD EPYC).", "rev-vdW-DF2 search for a saddle and its ends in our DFT code, with the learned potential PET-MAD choosing the steps, 2 runs (95 atoms): 556 to 564 s each on 16 vCPUs (Intel Xeon).", "rev-vdW-DF2 relaxation of a slab in our DFT code (84 atoms): 22 s on 16 vCPUs (AMD EPYC).", "rev-vdW-DF2 single point on a slab in our DFT code, with a search for lower electronic states, 3 runs (84 to 95 atoms): 16 to 228 s each on 16 vCPUs (AMD EPYC).", "r²SCAN+rVV10 single point on a slab in our DFT code, with a search for lower electronic states, 2 runs (84 to 95 atoms): 87 to 255 s each on 16 vCPUs (AMD EPYC, Intel Xeon).", "optB88-vdW single point on a slab in our DFT code, with a search for lower electronic states, 2 runs (84 to 95 atoms): 23 to 98 s each on 16 vCPUs (AMD EPYC, Intel Xeon).", "RPBE single point on a slab in our DFT code, with a search for lower electronic states, 2 runs (84 to 95 atoms): 21 to 71 s each on 16 vCPUs (AMD EPYC, Intel Xeon).", "searches for saddles and their ends with a learned potential, and not DFT (95 atoms): 54 s on one shared H100.", "rev-vdW-DF2 force constants of an adsorbate by finite differences in our DFT code, 2 runs (95 atoms): 409 to 659 s each on 16 vCPUs (AMD EPYC, Intel Xeon)."]}